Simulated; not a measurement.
{"material": "amorphous Mg₀.₅Ta₀.₅O₁.₀₇N₀.₄₆ on GaN", "family": "amorphous insulators on GaN and silicon carbide", "design": {"channel": "GaN", "host": "Ta", "guest": "Mg", "share": 0.5, "nitrogen": 0.3}, "what": "one cell of amorphous Mg₀.₅Ta₀.₅O₁.₀₇N₀.₄₆", "formula": "Mg22Ta22N20O47", "method": "Quenched from the melt with the learned potential PET-MAD, which also gave the vibrations, and relaxed with its cell in r²SCAN (our DFT code). The gap with vibrations is from one snapshot, so its difference from the gap at rest is noisy. A gap is at Γ. It passes over one filled level for every 20 anions, and up to as many empty ones that are spread over fewer than ten atoms. The optical permittivity is from r²SCAN in VASP.", "check_against_measurements": {"summary": "Barriers for holes were compared with 18 photoemission values from three groups, mostly of simple oxides on GaN. A change of insulator within one group's values was 0.63 eV off, against 1.03 eV for predicting no change, but among the metal oxides alone it was hardly better than predicting no change. Barriers for electrons failed the same check (1.6 eV off, no better than no change), and oxynitrides, the interface's own dipole and the other properties are unchecked.", "properties": {"barrier for holes": {"bar": "missed, with an error in a change of 0.63 eV, where 0.5 was allowed and predicting no change gives 1.03", "least_change_taken_as_resolved": "0.65 eV"}}, "failed": {"barrier for electrons": "an error in a change of 1.63 eV, against a bar of 0.50 and 1.60 for predicting no change"}}, "known_limit": "Against 12 measured cases on GaN and SiC, ten of this method's conduction edges were within about 0.8 eV, as often high as low. MgO's was about 3 eV too low, and that of an oxide of Al and Ti 1.5 eV too high. So a change in the barrier for electrons between insulators was no better than predicting none.", "caveats": ["By our own rule, a cell is partly crystallised if its cations' strongest Bragg peak is over half a perfect crystal's. Glassy ones have 0.15 to 0.4 of it, and some lie between.", "The hybrid's gaps of these glasses can miss those of real films by about 2 eV either way. Silica's is 9.9 eV against a measured 8.9 (Afanas'ev and Stesmans, 2000), and MgO's barriers on GaN are 2.3 eV for holes and 0.1 for electrons, against a measured 1.2 and 2.8 (Supardan and colleagues, 2019)."], "quench_ps": 15.0, "partly_crystallised": false, "density_g_cm3": 6.391, "optical_permittivity_zz": 4.391, "gap_ev": {"r2scan": 3.148, "hse06": 4.027, "dielectric_dependent_pbe0": 4.602, "dielectric_dependent_pbe0_with_vibrations": 4.387}, "cations": {"Mg": {"anions_around": 4.818, "median_bond_angstrom": 2.076}, "Ta": {"anions_around": 5.455, "median_bond_angstrom": 1.982}}, "largest_force_left_ev_angstrom": 0.036, "structure_from_learned_potential": {"lattice_angstrom": [[11.303, 0.0, 0.0], [0.0, 11.303, 0.0], [0.0, 0.0, 11.303]], "sites_fractional": [["Mg", 0.0321, 0.9017, 0.455], ["N", 0.6868, 0.9123, 0.2864], ["N", 0.7678, 0.329, 0.3708], ["Ta", 0.866, 0.2183, 0.4707], ["Ta", 0.1029, 0.3123, 0.0564], ["Ta", 0.942, 0.7019, 0.2215], ["Ta", 0.483, 0.5596, 0.2953], ["N", 0.4706, 0.3937, 0.2777], ["O", 0.9388, 0.5194, 0.5304], ["O", 0.4352, 0.0317, 0.7233], ["Ta", 0.3105, 0.5152, 0.5479], ["N", 0.957, 0.3972, 0.0742], ["Ta", 0.8689, 0.7909, 0.7344], ["O", 0.6108, 0.7432, 0.9144], ["Mg", 0.6045, 0.6017, 0.5343], ["O", 0.8333, 0.0902, 0.0363], ["O", 0.392, 0.8561, 0.0578], ["O", 0.953, 0.7819, 0.3602], ["O", 0.6394, 0.0884, 0.8934], ["Ta", 0.8641, 0.4676, 0.9477], ["Ta", 0.4694, 0.1547, 0.8501], ["N", 0.3098, 0.6479, 0.233], ["N", 0.8582, 0.2845, 0.6266], ["O", 0.4999, 0.494, 0.8417], ["N", 0.8969, 0.8477, 0.1114], ["O", 0.6996, 0.5282, 0.9458], ["Mg", 0.2968, 0.3384, 0.3], ["O", 0.6552, 0.9249, 0.0612], ["Mg", 0.1814, 0.2311, 0.5305], ["O", 0.0524, 0.2122, 0.9085], ["Ta", 0.6243, 0.2924, 0.2902], ["N", 0.6744, 0.769, 0.5022], ["O", 0.9014, 0.884, 0.589], ["Ta", 0.9917, 0.7889, 0.9799], ["Mg", 0.5643, 0.4267, 0.0064], ["Ta", 0.2834, 0.9648, 0.6597], ["Ta", 0.3118, 0.0162, 0.3889], ["Mg", 0.1663, 0.5623, 0.1486], ["Mg", 0.2722, 0.931, 0.939], ["N", 0.4386, 0.9977, 0.2816], ["N", 0.781, 0.6523, 0.7315], ["O", 0.0824, 0.7124, 0.1071], ["N", 0.6666, 0.142, 0.1989], ["Mg", 0.0231, 0.0289, 0.6534], ["O", 0.158, 0.9622, 0.3348], ["O", 0.5354, 0.2561, 0.9831], ["Ta", 0.7251, 0.9177, 0.546], ["Mg", 0.9731, 0.0596, 0.9334], ["O", 0.6455, 0.4826, 0.6579], ["O", 0.6323, 0.5641, 0.3655], ["O", 0.2031, 0.3707, 0.9357], ["Mg", 0.2198, 0.2192, 0.8304], ["Mg", 0.8268, 0.4764, 0.6534], ["O", 0.7849, 0.6507, 0.2041], ["Mg", 0.6071, 0.0544, 0.3626], ["O", 0.335, 0.0937, 0.9281], ["N", 0.3836, 0.2938, 0.7944], ["Mg", 0.6888, 0.7314, 0.3287], ["N", 0.536, 0.7351, 0.2142], ["O", 0.854, 0.8677, 0.8854], ["O", 0.1287, 0.8903, 0.6035], ["O", 0.7859, 0.2928, 0.9106], ["Ta", 0.695, 0.2008, 0.0352], ["Mg", 0.8875, 0.3996, 0.2454], ["O", 0.2662, 0.5693, 0.7003], ["O", 0.9864, 0.2785, 0.3337], ["N", 0.4156, 0.6134, 0.4562], ["Ta", 0.9762, 0.2828, 0.76], ["O", 0.5055, 0.5605, 0.0964], ["Ta", 0.7973, 0.9787, 0.1732], ["Mg", 0.171, 0.7318, 0.6934], ["N", 0.9399, 0.445, 0.8021], ["O", 0.7156, 0.9044, 0.7138], ["O", 0.7727, 0.079, 0.4743], ["O", 0.283, 0.612, 0.9836], ["O", 0.0932, 0.9226, 0.9551], ["Mg", 0.6752, 0.9131, 0.8903], ["O", 0.5699, 0.9839, 0.5267], ["Mg", 0.6702, 0.6623, 0.0675], ["Mg", 0.7471, 0.1703, 0.7655], ["O", 0.3233, 0.1135, 0.5354], ["Mg", 0.2904, 0.7374, 0.3947], ["N", 0.024, 0.1149, 0.4848], ["Mg", 0.4978, 0.1353, 0.574], ["O", 0.4216, 0.3893, 0.5682], ["O", 0.5499, 0.2055, 0.4143], ["N", 0.1971, 0.4167, 0.4588], ["O", 0.1797, 0.0757, 0.7276], ["Ta", 0.535, 0.8968, 0.1789], ["O", 0.9246, 0.0371, 0.2693], ["O", 0.9094, 0.6309, 0.9793], ["Ta", 0.0666, 0.5316, 0.4362], ["O", 0.1687, 0.6542, 0.4973], ["O", 0.5264, 0.6935, 0.6789], ["O", 0.0957, 0.1641, 0.1408], ["N", 0.5892, 0.2247, 0.7038], ["Ta", 0.0643, 0.1273, 0.3098], ["O", 0.9141, 0.105, 0.7689], ["N", 0.0152, 0.5494, 0.2761], ["Mg", 0.4974, 0.8182, 0.5544], ["O", 0.2317, 0.1813, 0.3448], ["O", 0.1967, 0.3921, 0.1719], ["Mg", 0.3054, 0.4872, 0.8598], ["O", 0.12, 0.2929, 0.6846], ["O", 0.6892, 0.3564, 0.123], ["N", 0.3384, 0.8833, 0.4989], ["Ta", 0.3852, 0.6863, 0.0896], ["O", 0.2843, 0.8464, 0.7783], ["Ta", 0.5135, 0.3701, 0.7075], ["Ta", 0.6198, 0.6264, 0.7968], ["O", 0.0221, 0.7446, 0.7917]]}, "structure_after_r2scan": {"lattice_angstrom": [[11.285, 0.088, 0.075], [0.088, 11.296, -0.03], [0.075, -0.03, 11.308]], "sites_fractional": [["Mg", 0.0351, 0.9006, 0.4563], ["N", 0.6875, 0.9115, 0.2844], ["N", 0.7713, 0.3243, 0.3699], ["Ta", 0.8677, 0.2139, 0.4714], ["Ta", 0.1017, 0.3122, 0.053], ["Ta", 0.9443, 0.701, 0.2203], ["Ta", 0.4807, 0.5574, 0.2933], ["N", 0.4675, 0.3928, 0.2805], ["O", 0.9389, 0.5184, 0.5286], ["O", 0.4333, 0.0361, 0.7236], ["Ta", 0.3101, 0.5155, 0.5474], ["N", 0.9542, 0.3947, 0.077], ["Ta", 0.8678, 0.7884, 0.7341], ["O", 0.6078, 0.7431, 0.9176], ["Mg", 0.602, 0.6, 0.531], ["O", 0.8323, 0.0895, 0.0358], ["O", 0.3905, 0.8594, 0.0607], ["O", 0.9585, 0.7811, 0.3588], ["O", 0.6378, 0.0894, 0.8917], ["Ta", 0.8627, 0.4667, 0.9501], ["Ta", 0.4673, 0.1586, 0.8513], ["N", 0.3098, 0.6487, 0.2354], ["N", 0.8594, 0.2821, 0.627], ["O", 0.5029, 0.4945, 0.8427], ["N", 0.8966, 0.846, 0.1107], ["O", 0.6993, 0.5286, 0.9495], ["Mg", 0.2937, 0.3378, 0.2981], ["O", 0.6555, 0.9312, 0.06], ["Mg", 0.1765, 0.2345, 0.524], ["O", 0.0534, 0.2107, 0.9075], ["Ta", 0.6258, 0.2926, 0.2926], ["N", 0.6728, 0.7663, 0.4995], ["O", 0.9017, 0.8781, 0.587], ["Ta", 0.9931, 0.7862, 0.9767], ["Mg", 0.5638, 0.4267, 0.0058], ["Ta", 0.2833, 0.9675, 0.6608], ["Ta", 0.3117, 0.0172, 0.3901], ["Mg", 0.1708, 0.5608, 0.1468], ["Mg", 0.2721, 0.9341, 0.9401], ["N", 0.4408, 0.9992, 0.2852], ["N", 0.7808, 0.6499, 0.7338], ["O", 0.083, 0.7106, 0.1041], ["N", 0.6636, 0.1429, 0.2001], ["Mg", 0.0223, 0.0281, 0.6536], ["O", 0.1594, 0.9632, 0.3321], ["O", 0.5316, 0.2563, 0.9855], ["Ta", 0.7259, 0.9134, 0.5444], ["Mg", 0.9746, 0.0595, 0.9332], ["O", 0.6449, 0.4827, 0.6565], ["O", 0.631, 0.561, 0.3599], ["O", 0.1948, 0.377, 0.9304], ["Mg", 0.2192, 0.2223, 0.8265], ["Mg", 0.8273, 0.4752, 0.6533], ["O", 0.7879, 0.6494, 0.2033], ["Mg", 0.6089, 0.0548, 0.3646], ["O", 0.3316, 0.098, 0.9285], ["N", 0.3831, 0.2992, 0.7973], ["Mg", 0.6861, 0.7295, 0.3255], ["N", 0.5377, 0.7363, 0.2084], ["O", 0.8525, 0.8637, 0.8861], ["O", 0.1298, 0.8915, 0.6054], ["O", 0.7817, 0.2929, 0.9124], ["Ta", 0.692, 0.2004, 0.0358], ["Mg", 0.8952, 0.4013, 0.2529], ["O", 0.2671, 0.5706, 0.7005], ["O", 0.9915, 0.2776, 0.3388], ["N", 0.416, 0.6142, 0.4583], ["Ta", 0.9766, 0.281, 0.7579], ["O", 0.5031, 0.5579, 0.0994], ["Ta", 0.7991, 0.9779, 0.1712], ["Mg", 0.1739, 0.7346, 0.694], ["N", 0.9373, 0.441, 0.8032], ["O", 0.7148, 0.9002, 0.7133], ["O", 0.7745, 0.0751, 0.4748], ["O", 0.2884, 0.6118, 0.9851], ["O", 0.0929, 0.92, 0.9543], ["Mg", 0.6741, 0.9129, 0.8897], ["O", 0.5713, 0.9842, 0.5288], ["Mg", 0.6672, 0.6599, 0.0712], ["Mg", 0.7472, 0.1713, 0.7675], ["O", 0.3202, 0.1156, 0.5366], ["Mg", 0.292, 0.7383, 0.3971], ["N", 0.0241, 0.1117, 0.4846], ["Mg", 0.4964, 0.1363, 0.5749], ["O", 0.4203, 0.3884, 0.5697], ["O", 0.5513, 0.2076, 0.4177], ["N", 0.1982, 0.4199, 0.4546], ["O", 0.1756, 0.0764, 0.73], ["Ta", 0.5371, 0.8995, 0.1783], ["O", 0.9223, 0.0421, 0.2675], ["O", 0.913, 0.6276, 0.9781], ["Ta", 0.0683, 0.5376, 0.4359], ["O", 0.1688, 0.6579, 0.4996], ["O", 0.5265, 0.6955, 0.6818], ["O", 0.0967, 0.1627, 0.1385], ["N", 0.5897, 0.2252, 0.7038], ["Ta", 0.0662, 0.1251, 0.3046], ["O", 0.9135, 0.1036, 0.7711], ["N", 0.0199, 0.5492, 0.2746], ["Mg", 0.4978, 0.8193, 0.5582], ["O", 0.2316, 0.1812, 0.3442], ["O", 0.1981, 0.3891, 0.1664], ["Mg", 0.3063, 0.4873, 0.8586], ["O", 0.1208, 0.2951, 0.6817], ["O", 0.6831, 0.3556, 0.1236], ["N", 0.3389, 0.885, 0.5006], ["Ta", 0.3856, 0.6893, 0.092], ["O", 0.2875, 0.8491, 0.7782], ["Ta", 0.5147, 0.3712, 0.7066], ["Ta", 0.6187, 0.627, 0.798], ["O", 0.0225, 0.743, 0.7906]]}, "run_times": ["r²SCAN and HSE06 on the channel's crystal in our DFT code (4 atoms): 11 s on 16 vCPUs (Intel Xeon).", "melt, quench and vibrations of the glass with PET-MAD, 6 runs (111 atoms): 2,278 to 2,385 s each on 4 vCPUs (AMD EPYC).", "r²SCAN relaxation of the glass in our DFT code, 6 runs (111 atoms): 126 to 722 s each on 16 vCPUs (AMD EPYC, Intel Xeon).", "levels of the glass in our DFT code, once with HSE06 and twice with dielectric-dependent PBE0, 6 runs (111 atoms): 217 to 468 s each on 16 vCPUs (AMD EPYC, Intel Xeon).", "melt and quench of the insulator on the channel with PET-MAD, 10 runs (297 atoms): 1,344 to 1,800 s each on 16 vCPUs (AMD EPYC, Intel Xeon).", "r²SCAN relaxation of the stack in our DFT code, 10 runs (387 atoms): 414 to 1,627 s each on 16 vCPUs (AMD EPYC, Intel Xeon)."]}